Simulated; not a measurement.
{"formula": "Zr6NbZn", "space_group": "Fmmm", "property": "Bader charges", "method": {"name": "r²SCAN, with Bader's analysis of the density", "program": "our DFT code", "known_error": "In our tests on over 100 crystals, our DFT code's and VASP's mean charges of an element differed by 0.01 e in the median, and by about 0.3 e at most, in perchlorates, where our DFT code's match a calculation with all the electrons."}, "notes": ["Sites are numbered by element in the order of the structure's list, and are given only where an element's atoms differ by 0.05 e or more.", "A Bader charge is not an oxidation state: in a salt it's usually smaller, and in an alloy it also counts how the atoms share the space.", "Our own script averages the atoms' charges, and gives any maximum of the density on a bond between two like atoms of a non-metal or metalloid to those atoms.", "Electrons between the atoms, as in an electride, count as an atom's unless the density has a maximum there."], "caution": "The crystal's structure or ground state is in some doubt; see the notes after the results.", "values": {"mean_charges_e": {"Zr": 0.35, "Nb": -1.02, "Zn": -1.1}, "charges_of_unlike_sites_e": {"Zr1": 0.14, "Zr2": 0.46}, "mean_basin_volumes_Å3": {"Zr": 20.5, "Nb": 26.1, "Zn": 21.2}}, "structure": {"cell": {"a": 6.346, "b": 8.548, "c": 12.555}, "sites": [["Zr", "8i", 0, 0, 0.2539], ["Zr", "16j", 0.25, 0.25, 0.1173], ["Nb", "4a", 0, 0, 0], ["Zn", "4b", 0, 0, 0.5]], "relaxed_in": "r²SCAN", "starting_structure": "a calculated one from the Alexandria database"}, "ground_state": {"method": "r²SCAN", "program": "our DFT code", "energy_above_hull_meV_per_atom": 124, "magnetic_order": "none"}, "notes_on_the_results": {"notes": ["The remaining notes are on the crystal's structure and ground state.", "Started from a learned potential's guess instead, DFT relaxes the crystal into another form, with space group I4/mmm and 21.23 Å³ per atom, which is 55 meV per atom lower, and which the energy above the hull doesn't count."]}, "run_times": {"this_property": ["Our DFT code, r²SCAN single point with Bader charges (8 atoms, 512 k-points): 30 s on 4 vCPUs (AMD EPYC)."]}}